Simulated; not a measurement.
{"formula": "La2IrPdSi4", "space_group": "Amm2", "property": "electric field gradients and quadrupole couplings", "method": {"name": "r²SCAN", "program": "our DFT code", "known_error": "These runs use's own PAW data, which differ from the ground state's."}, "notes": ["The gradients are for atoms at rest. Vzz is the tensor's principal value of largest size. A coupling is the size of eQVzz/h, for the isotope's tabulated quadrupole moment Q (Stone, IAEA, INDC(NDS)-0833, 2021). A site's number counts its element's sites in the structure's order.", "Spin–orbit coupling is left out, which can move the gradients at and beside Ir. In our tests it moved some heavy elements' by next to nothing, and Bi's in Bi₂Se₃ by over half."], "caution": "Some of these results are doubtful; see the notes after them.", "structure": {"cell": {"a": 4.245, "b": 4.349, "c": 16.968}, "sites": [["La", "2a", 0, 0, 0], ["La", "2b", 0.5, 0, 0.2122], ["Ir", "2a", 0, 0, 0.7879], ["Pd", "2b", 0.5, 0, 0.4276], ["Si", "2a", 0, 0, 0.3542], ["Si", "2a", 0, 0, 0.6476], ["Si", "2b", 0.5, 0, 0.5714], ["Si", "2b", 0.5, 0, 0.8552]], "relaxed_in": "r²SCAN", "starting_structure": "a calculated one from the Open Quantum Materials Database"}, "values": {"sites": {"La1": {"Vzz_1e21_V_per_m2": 2.36, "asymmetry": 0.84, "isotope": "139La", "quadrupole_coupling_size_MHz": 11.7, "highest_NQR_line_MHz": 2.32}, "La2": {"Vzz_1e21_V_per_m2": 5.68, "asymmetry": 0.05, "isotope": "139La", "quadrupole_coupling_size_MHz": 28.3, "highest_NQR_line_MHz": 6.06}, "Ir": {"Vzz_1e21_V_per_m2": 3.4, "asymmetry": 0.65, "Vzz_axis": "along b", "isotope": "191Ir", "quadrupole_coupling_size_MHz": 67.0, "highest_NQR_line_MHz": 35.8}, "Pd": {"Vzz_1e21_V_per_m2": -3.06, "asymmetry": 0.93, "isotope": "105Pd", "quadrupole_coupling_size_MHz": 48.8, "highest_NQR_line_MHz": 13.0}, "Si1": {"Vzz_1e21_V_per_m2": 3.01, "asymmetry": 0.93}, "Si2": {"Vzz_1e21_V_per_m2": 3.07, "asymmetry": 0.36}, "Si3": {"Vzz_1e21_V_per_m2": 3.65, "asymmetry": 0.04}, "Si4": {"Vzz_1e21_V_per_m2": 4.44, "asymmetry": 0.31}}}, "ground_state": {"method": "r²SCAN", "program": "our DFT code", "energy_above_hull_meV_per_atom": 17, "magnetic_order": "none"}, "notes_on_the_results": {"notes": ["At Ir, a coarser mesh of k-points changes the gradient by 6%.", "By Löwdin's projections in our DFT code, Ir's d orbitals hold 8.10 electrons, and dxy + dx²−y² − (dxz + dyz)/2 − dz² is +0.03, with z along the axis of Vzz. These counts move charge from anions to cations, so they compare only between sites with like neighbours, and to about 0.03 electron. A positive imbalance makes Vzz more positive, but uneven p orbitals, which aren't counted, often outweigh it.", "The gradient at Pd is what is left of large parts that cancel. In our repeats of gradients over 0.3 × 10²¹ V/m² that passed our other checks, our DFT code's and VASP's sizes differed by over a quarter at 3 of 36 sites of Pd.", "The gradient at Ir is less sure than the known error says.", "At La1, La2, Pd, Si1, Si2, Si3 and Si4, a coarser mesh of k-points may change the gradient by up to a quarter, or by 0.04 × 10²¹ V/m² where it is small.", "Where the asymmetry is near 1, Vzz's sign and axis say little."]}, "run_times": {"this_property": ["Our DFT code, r²SCAN single point with electric field gradients (8 atoms, 2,560 k-points): 1.8 min on 4 vCPUs (Intel Xeon).", "Our DFT code, r²SCAN single point with electric field gradients on a coarser k-mesh as a check (8 atoms, 1,200 k-points): 82 s on 4 vCPUs (Intel Xeon).", "Our DFT code, r²SCAN single point (8 atoms, 540 k-points): 36 s on 4 vCPUs (AMD EPYC).", "Together these used 15 vCPU-minutes."]}}